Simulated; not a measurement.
{"formula": "HoErGeBr2", "space_group": "P3m1", "property": "relaxed structure and formation energy", "method": {"name": "r²SCAN+rVV10", "program": "our DFT code", "known_error": "On layered crystals in our tests, it missed measured formation enthalpies by 0.08 eV per atom and volumes by 1.9% on average. Its competing phases and elements may have used any of our builds. Put on one zero, their energies agreed within 0.13 meV per atom in nine of ten, but about one magnetic run in fifty ended in another state."}, "notes": ["The hull is built from a list of measured and predicted phases of these elements, in the same method. Most of those were relaxed by a learned potential and then loosely by DFT, which in a few left the potential's cell as it was.", "A label such as Br1 counts that element's sites, in the structure's order.", "Our list of phases has no other structure of this formula, so none was compared.", "Ho and Er are calculated as trivalent, with their 4f electrons held in the core, so those moments and levels are left out. Their PAW files are pslibrary's, regenerated with an added f projector that was set by agreement with VASP.", "Holding 4f in the core leaves false steps in formation energy from one lanthanide to the next. The energy above the hull mostly cancels these steps. A frozen 4f shell overstates the lanthanides' contraction. In our r²SCAN tests against measured cells, insulators' volumes were typically 2% too large with Pr or Nd and 1 to 2% too small with Dy to Tm, against 0.5% too large with Y, La or Lu."], "caution": "Some of these results are doubtful; see the notes after them.", "structure": {"cell": {"a": 4.072, "c": 9.742}, "sites": [["Ho", "1a", 0, 0, 0], ["Er", "1b", "1/3", "2/3", 0.3214], ["Ge", "1c", "2/3", "1/3", 0.1614], ["Br", "1a", 0, 0, 0.4992], ["Br", "1b", "1/3", "2/3", 0.8208]], "relaxed_in": "r²SCAN+rVV10", "before_relaxation": {"source": "a calculated one from the Open Quantum Materials Database", "space_group": "P3m1", "cell": {"a": 4.103, "c": 10.101}, "sites": [["Ho", "1a", 0, 0, 0], ["Er", "1b", "1/3", "2/3", 0.3125], ["Ge", "1c", "2/3", "1/3", 0.1569], ["Br", "1a", 0, 0, 0.4857], ["Br", "1b", "1/3", "2/3", 0.8255]]}}, "values": {"formation_energy_eV_per_atom": -1.676, "energy_above_hull_meV_per_atom": 0, "band_gap_eV": 0.23, "gap_is_direct": false, "least_direct_gap_eV": 0.68, "density_g_per_cm3": 6.7, "volume_Å3_per_atom": 27.97, "magnetic_order_without_4f_moments": "none", "dimensions_of_bonding": 2, "is_polar": true, "nearest_neighbours_Å": {"Er–Ge": 2.82, "Ho–Ge": 2.83, "Er–Br": 2.92, "Ho–Br": 2.93}, "neighbours": {"Ho": "3 Ge at 2.83 Å and 3 Br at 2.93 Å", "Er": "3 Ge at 2.82 Å and 3 Br at 2.92 Å", "Ge": "3 Er at 2.82 Å and 3 Ho at 2.83 Å", "Br1": "3 Er at 2.92 Å", "Br2": "3 Ho at 2.93 Å"}, "shortest_distances_of_other_pairs_Å": {"Ho–Er": 3.92}, "lowest_mixture_of_other_formulas": [{"formula": "Er2GeBr2", "space_group": "P-3m1", "share_of_atoms": 0.5, "formation_energy_eV_per_atom": -1.67, "structure_is_by_analogy": true}, {"formula": "Ho2GeBr2", "space_group": "P-3m1", "share_of_atoms": 0.5, "formation_energy_eV_per_atom": -1.682, "structure_is_by_analogy": true}], "energy_above_that_mixture_meV_per_atom": 0}, "notes_on_the_results": {"notes": ["DFT reaches this structure both by itself and after a learned potential has taken the relaxation's first steps. No distortion of lower symmetry was looked for, except any that an order of spins or orbitals brings, so the crystal may be unstable against one.", "With a gap as narrow as this crystal's, r²SCAN+rVV10 can put the wrong valley lowest, as it does in Ge.", "Through its 3 Br, Ho shares corners with 6 Ho (Ho–Br–Ho 88°). Through its 3 Br, Er shares corners with 6 Er (Er–Br–Er 88°). That count leaves out Ge.", "The strongest bonds, judged by their lengths, form layers, and the shortest contact between those is Br–Br at 3.92 Å.", "The formation energy is relative to hcp Ho (taken without spin, though weak 5d moments would lower that metal by about 20 meV per atom in r²SCAN with 4f frozen), hcp Er (taken without spin, though weak 5d moments would lower that metal by about 20 meV per atom in r²SCAN with 4f frozen), diamond Ge and solid Br₂.", "No moments survive from a start with parallel spins.", "The band gap is indirect, from Γ to M. The least direct gap lies at M.", "In r²SCAN+rVV10, a gap as narrow as this crystal's is often half the real one, or less."]}, "run_times": {"relaxation_and_ground_state": ["The learned potential PET-OMat, first guess at the structure, which DFT may not use (5 atoms): 12 s on 4 vCPUs (AMD EPYC).", "Our DFT code, r²SCAN+rVV10 single point, 6 runs (5 atoms): from 11 s (72 k-points, light settings) to 16 s (400 k-points) on 4 vCPUs (Intel Xeon), summing to 86 s.", "Our DFT code, r²SCAN+rVV10 relaxation, 5 runs (5 atoms): from 12 s (144 k-points, 2 steps) to 27 s (144 k-points, 8 steps) on 4 vCPUs (Intel Xeon), summing to 91 s.", "Our DFT code, r²SCAN+rVV10 single point with band energies, 2 runs (5 atoms, 243 k-points): 16 s (bands at 26 k-points) and 28 s (bands at 111 k-points) on 4 vCPUs (Intel Xeon).", "Together these used 16 vCPU-minutes."]}}